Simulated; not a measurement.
{"formula": "CdZn2F6", "space_group": "C2/m", "property": "refractive index and optical absorption", "method": {"name": "r²SCAN by independent particles, moved to HSE06's gap, without excitons, local fields, phonons or spin–orbit coupling", "program": "dft", "known_error": "In our tests on 54 crystals with direct gaps over 1.2 eV, it missed the refractive index measured below the gap by 3% on average, while Abbe numbers were about a quarter too high, and absorption near the edge was often only half the measured."}, "notes": ["The onsets rest on HSE06's gap, which is too narrow in such halides, and leave out excitons, which lower a real edge and so take back part of that error. In our tests on five, that gap lay from 1.5 eV under the measured edge of absorption to 0.3 above it.", "The remaining notes are on the crystal's structure and ground state.", "The gap of a halide in r²SCAN is typically 25 to 35% too narrow, by our tests."], "values": {"refractive_index_at_long_wavelengths": 1.49, "electronic_permittivity": 2.23, "refractive_index_at_589_nm": 1.5, "refractive_index_at_589_nm_by_polarisation": {"at 18° from a": 1.5, "at 47° from c": 1.5, "along b": 1.51}, "birefringence_at_long_wavelengths": 0.011, "birefringence_at_589_nm": 0.011, "abbe_number": 76, "onset_of_direct_absorption_at_1_per_μm_eV": 6.63, "onset_above_band_gap_eV": 1.12, "onset_of_direct_absorption_at_10_per_μm_eV": 7.34, "direct_absorption_at_589_nm_per_μm": 0, "efficiency_of_an_ideal_solar_cell_0.5_μm_thick_by_direct_absorption_percent": 0.0}, "structure": {"cell": {"a": 10.231, "b": 3.825, "c": 6.979, "beta": 119.01}, "sites": [["Cd", "2a", 0, 0, 0], ["Zn", "4i", 0.1748, 0, 0.6106], ["F", "4i", 0.014, 0, 0.6938], ["F", "4i", 0.2872, 0, 0.4111], ["F", "4i", 0.3538, 0, 0.9029]], "relaxed_in": "r²SCAN", "starting_structure": "a calculated one from the Alexandria database"}, "ground_state": {"method": "r²SCAN", "program": "dft", "energy_above_hull_meV_per_atom": 39, "magnetic_order": "none"}, "notes_on_the_results": {"notes": ["Every transition is moved up by 1.77 eV, which makes the least direct gap 6.01 eV, as in HSE06. The band gap in HSE06 is 5.51 eV, and without phonons nothing is absorbed between the two.", "The transition across r²SCAN's least direct gap, at Γ, is forbidden or nearly so: its Kane energy 2|p|²/m is under 0.01 eV. The first transition at that point whose mean Kane energy is 1 eV or more lies 0.81 eV higher.", "Direct absorption that is under 1 per μm, but can still matter in a thick piece, begins at the least direct gap of 6.01 eV.", "Some polarisation reaches 1 per μm at 6.36 eV, and at 6.81 eV all of them do, a spread of 0.45 eV. The first polarisation lies at 48° from a and the last along b, 90° apart.", "Up to 13 eV, the mean ε₂, smoothed by 0.1 eV, has peaks of 1.1 at 9.7 eV and 1.2 at 10.8 eV."]}, "run_times": {"this_property": ["HSE06 single point with band energies (9 atoms, 45 k-points, bands at 6 k-points): 8 s on 16 vCPUs (Intel Xeon).", "r²SCAN single point with independent-particle optics (9 atoms, 144 k-points, 70 bands, k·p interpolation between the k-points): 23 s on 4 vCPUs (Intel Xeon).", "r²SCAN single point with independent-particle optics (9 atoms, 144 k-points, 1 k-point for the optics, 16 empty bands): 9 s on 4 vCPUs (Intel Xeon).", "Together these used 4.3 vCPU-minutes."]}}